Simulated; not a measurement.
{"material": "amorphous Hf₇₆Sc₁₄Ta₁₀ oxide", "nominal_atomic_percent": {"Hf": 25.5, "O": 66.44, "Sc": 4.7, "Ta": 3.36}, "how_its_cells_were_made": "The learned potential PET-MAD-S 1.6 cooled 6 melts of about 100 atoms (starting temperature 4100 to 4500 K) at 89 to 98 K/ps, with its pressure corrected to DFT's, to 45% of their starting temperature, and then to 300 K in a few ps. VASP, in r²SCAN+rVV10 without spin, then relaxed each glass's atoms and volume at 0 K. Springs kept the hot anions from pairing. So fast a quench leaves more disorder than a real glass has, and the composition may really crystallise or unmix.", "cell": "Number 3 of 6. One cell's values scatter about the glass's.", "atoms_in_the_cell": {"Hf": 26, "O": 67, "Sc": 5, "Ta": 3}, "structure": {"method": "A learned potential's quench, last relaxed in r²SCAN+rVV10 by our DFT code.", "cubic_cell_side_angstrom": 10.701, "positions_angstrom": {"Hf": [[5.22, 9.75, 4.14], [6.14, 1.36, 1.72], [4.14, 3.56, 6.87], [1.23, 9.17, 0.96], [6.38, 1.17, 6.28], [4.94, 3.85, 3.62], [8.44, 8.57, 5.14], [2.86, 0.82, 2.56], [1.21, 8.97, 7.96], [3.17, 6.92, 6.28], [0.23, 3.75, 2.13], [8.57, 10.55, 8.23], [9.8, 5.62, 4.66], [8.01, 4.02, 1.42], [0.17, 6.33, 0.05], [2.4, 6.43, 2.67], [0.97, 5.24, 7.89], [2.86, 3.96, 0.33], [8.18, 8.96, 1.02], [8.71, 1.08, 3.84], [5.89, 5.96, 10.58], [9.34, 0.98, 0.51], [6.3, 2.94, 9.3], [5.28, 8.17, 8.37], [8.55, 7.41, 8.6], [3.74, 0.74, 9.51]], "O": [[6.39, 7.86, 0.96], [0.02, 2.39, 10.57], [4.79, 9.78, 9.6], [4.87, 7.91, 3.03], [0.98, 4.95, 3.65], [4.87, 10.53, 6.09], [9.8, 4.72, 0.71], [8.57, 4.54, 6.13], [1.26, 10.25, 2.68], [9.83, 8.92, 7.88], [7.29, 4.5, 10.21], [9.2, 4.53, 3.1], [5.13, 6.87, 6.73], [0.55, 7.41, 1.86], [1.32, 9.85, 6.08], [3.27, 10.13, 4.15], [5.16, 1.73, 10.63], [8.25, 7.14, 6.67], [3.84, 5.0, 2.18], [10.36, 0.25, 9.48], [2.06, 0.23, 8.37], [8.1, 2.1, 5.53], [3.48, 4.41, 4.97], [6.61, 0.55, 4.16], [5.26, 2.68, 5.37], [1.07, 8.17, 9.87], [5.8, 5.55, 4.31], [4.43, 2.2, 2.53], [10.11, 6.1, 8.81], [9.59, 2.14, 2.24], [6.8, 3.01, 2.76], [10.64, 3.42, 8.14], [1.25, 7.11, 7.09], [7.98, 6.46, 4.41], [2.98, 5.19, 7.34], [2.39, 7.38, 4.46], [1.95, 2.64, 1.76], [5.96, 4.16, 7.6], [4.75, 1.87, 8.01], [4.68, 4.33, 10.21], [10.45, 2.43, 4.73], [6.42, 8.32, 4.88], [7.89, 0.26, 2.04], [4.96, 10.41, 2.1], [10.27, 7.6, 4.75], [2.33, 1.67, 4.31], [7.37, 1.6, 8.14], [7.17, 8.99, 8.43], [7.63, 2.25, 0.34], [0.32, 4.54, 6.04], [7.98, 10.42, 10.26], [9.03, 7.47, 10.69], [3.31, 8.5, 7.54], [2.45, 2.44, 9.67], [2.75, 10.61, 0.52], [6.7, 6.6, 8.87], [1.71, 5.1, 9.71], [2.35, 2.49, 6.75], [4.47, 7.25, 9.98], [10.04, 1.25, 7.32], [2.88, 7.97, 1.45], [7.99, 8.36, 2.94], [10.02, 9.85, 1.12], [7.8, 10.27, 6.33], [9.63, 10.15, 4.34], [1.5, 5.19, 1.27], [6.72, 5.55, 1.81]], "Sc": [[6.83, 5.74, 6.2], [1.72, 3.4, 4.96], [4.52, 8.8, 0.78], [0.88, 9.1, 4.32], [2.82, 0.49, 5.92]], "Ta": [[9.65, 2.93, 6.35], [0.69, 1.79, 8.9], [6.53, 7.02, 3.14]]}}, "density": {"method": "The volume that VASP's r²SCAN+rVV10 gave after the learned potential's quench.", "known_error": "It was 4% from the measured density (root mean square) in 45 oxide glasses and dense films.", "g_per_cm3": 8.78}, "thermal_conductivity": {"method": "Calculated by the harmonic theory of Allen and Feldman, in r²SCAN+rVV10 without spin, by our plane-wave PAW DFT code. That relaxed the cell's atoms again at its volume, to 0.003 eV/Å, and found its force constants by perturbation theory, at 500 eV and Γ. They were interpolated to 4×4×4 wavevectors, with the long-ranged forces of the Born charges. A mode's diffusivity sums its couplings to the others by the heat flux, and we gave that sum's delta function a Gaussian's standard deviation of 1.1 meV, which is four spacings of the lower half of the modes. The modes have Bose–Einstein statistics, and the structure is frozen at every temperature. Anharmonicity, the long free paths of sound waves, any electrons' heat and a film's interfaces are left out.", "known_error": "It usually reads low, and it failed its check on films. For about 55 bulk oxide glasses at room temperature, it gave a median 0.8 of the measured value, and 0.65 to 1.1 for eight in ten. About a quarter of those were measured as diffusivities, which we multiplied by our own heat capacities. For 19 oxide and nitride films the median was 0.8 too, but that range was 0.5 to 1.6, and it predicted the changes between one laboratory's films no better than assuming none. In–Zn and In–Ga–Zn oxides read 0.45 to 0.75, and no oxide of Hf or Zr could be checked. Other temperatures are nearly unchecked, and the cold values can be much lower still, as Si₃N₄'s was at 100 K.", "at_300_k_w_per_m_k": 0.888, "along_x_y_and_z_at_300_k_w_per_m_k": [0.935, 0.875, 0.853], "by_temperature_w_per_m_k": {"100 K": 0.424, "150 K": 0.594, "200 K": 0.724, "250 K": 0.82, "300 K": 0.888, "400 K": 0.973, "500 K": 1.02, "600 K": 1.05}}, "dielectric_response": {"method": "Perturbation theory in r²SCAN+rVV10 by our DFT code, on a shifted 2×2×2 mesh, with the ions' part from the harmonic modes at Γ. One soft mode can dominate that part in a cell.", "known_error": "These weren't themselves checked against measurements. In 356 oxide cells both constants were a median 2% above those of a method in VASP, whose static constant erred by about 25% against measured oxides. That one was 1.6 to 1.8 times too high for five of nine films with much La or Zr, and only 0.4 to 0.6 of the four highest measured constants, those of Nb₂O₅, SrTa₂O₆, LaLuO₃ and a bismuth borate.", "electronic_dielectric_constant": 4.45, "static_dielectric_constant": 19.7, "mean_born_charges_e": {"Hf": 5.04, "O": -2.5, "Sc": 3.91, "Ta": 5.61}}, "run_times": ["r²SCAN+rVV10 relaxation, perturbation theory with a field and Allen–Feldman sums in our DFT code (101 atoms): 797 s on 16 vCPUs (AMD EPYC)."]}